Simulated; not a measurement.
{"formula": "YMgRh4In2", "space_group": "P4/mmm", "property": "relaxed structure and formation energy", "method": {"name": "r²SCAN", "program": "dft", "known_error": "On alloys and other crystals with few anions or none in our tests, it missed measured formation enthalpies by 0.05 eV per atom and volumes by 1.5% on average. Its competing phases and elements may have used any of our builds. Put on one zero, their energies agreed within 0.13 meV per atom in nine of ten, but about one magnetic run in fifty ended in another state."}, "notes": ["A learned potential took the relaxation's first steps, and DFT finished it. No distortion of lower symmetry was looked for, except any that an order of spins or orbitals brings, so the crystal may be unstable against one.", "The hull is built from a list of measured and predicted phases of these elements, in the same method. Most of those were relaxed by a learned potential and then loosely by DFT, which in a few left the potential's cell as it was.", "In our tests the cohesive energies of 22 transition metals missed by 0.4 eV per atom on average, and a compound carries its elements' errors in proportion.", "The states at the Fermi level are averaged over about 0.1 eV.", "A label such as In1 counts that element's sites, in the structure's order.", "The formation energy is relative to hcp Y (ferromagnetic in r²SCAN, unlike the real metal; the moments lower that metal by about 40 meV per Y atom), hcp Mg, fcc Rh and tetragonal In.", "Our list of phases has no other structure of this formula, so none was compared."], "structure": {"cell": {"a": 4.551, "c": 6.475}, "sites": [["Y", "1a", 0, 0, 0], ["Mg", "1d", 0.5, 0.5, 0.5], ["Rh", "4i", 0, 0.5, 0.2624], ["In", "1b", 0, 0, 0.5], ["In", "1c", 0.5, 0.5, 0]], "relaxed_in": "r²SCAN", "before_relaxation": {"source": "a calculated one from the Open Quantum Materials Database", "space_group": "P4/mmm", "cell": {"a": 4.587, "c": 6.528}, "sites": [["Y", "1a", 0, 0, 0], ["Mg", "1d", 0.5, 0.5, 0.5], ["Rh", "4i", 0, 0.5, 0.2637], ["In", "1b", 0, 0, 0.5], ["In", "1c", 0.5, 0.5, 0]]}}, "values": {"formation_energy_eV_per_atom": -0.709, "energy_above_hull_meV_per_atom": 0, "cohesive_energy_eV_per_atom": 4.76, "band_gap_eV": 0.0, "states_at_fermi_level_per_eV_per_atom": 0.23, "unenhanced_sommerfeld_coefficient_mJ_per_K2_per_mol_of_atoms": 0.53, "density_g_per_cm3": 9.34, "volume_Å3_per_atom": 16.77, "magnetic_order": "none", "dimensions_of_bonding": 3, "is_polar": false, "nearest_neighbours_Å": {"Mg–Rh": 2.75, "Rh–In": 2.75, "Y–Rh": 2.84}, "neighbours": {"Y": "8 Rh at 2.84 Å and 6 In (4 at 3.22 and 2 at 3.24 Å)", "Mg": "8 Rh at 2.75 Å and 6 In (4 at 3.22 and 2 at 3.24 Å)", "Rh": "2 Mg at 2.75 Å, 4 In (2 at 2.75 and 2 at 2.84 Å), 2 Y at 2.84 Å and 5 Rh (1 at 3.08 and 4 at 3.22 Å)", "In1": "8 Rh at 2.75 Å, 4 Mg at 3.22 Å and 2 Y at 3.24 Å", "In2": "8 Rh at 2.84 Å, 4 Y at 3.22 Å and 2 Mg at 3.24 Å"}, "lowest_mixture_of_other_formulas": [{"formula": "MgRh2In", "space_group": "Fm-3m", "share_of_atoms": 0.5, "formation_energy_eV_per_atom": -0.602, "structure_is_from": "the Materials Project"}, {"formula": "YRh2In", "space_group": "Fm-3m", "share_of_atoms": 0.5, "formation_energy_eV_per_atom": -0.81, "structure_is_from": "the Materials Project"}], "energy_above_that_mixture_meV_per_atom": -2}, "notes_on_the_results": {"notes": ["No lower state came from starting with parallel spins."]}, "run_times": {"relaxation_and_ground_state": ["The learned potential PET-MAD, first guess at the structure, which DFT may not use (8 atoms): 11 s on 4 vCPUs (AMD EPYC).", "r²SCAN single point, 5 runs (8 atoms): from 7 s (256 k-points, light settings) to 13 s (256 k-points, spin-polarised, light settings) on 4 vCPUs, summing to 51 s.", "r²SCAN relaxation (8 atoms, 256 k-points, 4 steps): 15 s on 4 vCPUs (AMD EPYC).", "r²SCAN single point with band energies (8 atoms, 360 k-points, bands at 157 k-points): 13 s on 4 vCPUs (Intel Xeon).", "Together these used 6.0 vCPU-minutes."]}}